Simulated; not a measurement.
{"formula": "Zr2Pd2GaBi", "space_group": "I-42d", "property": "surface energy and band edges", "of": {"face": "(1 0 1)", "termination": "half a plane of Pd, with ZrBi at 0.73 Å, Pd at 1.49 Å and ZrGa at 2.14 Å beneath it as cut"}, "method": {"name": "r²SCAN on a slab, with HSE06 for the band edges that are marked so", "program": "dft", "known_error": "In our tests on ten faces, ionisation energies were on average 0.4 eV off in HSE06 and 0.8 in r²SCAN, and up to 1.1 and 1.7 too low (MgO), and seven faces' affinities 0.3 and 0.4 eV off on average, and up to 0.9 and 1.2; the surface energy is untested."}, "notes": ["The band edges are the crystal's own, and leave out the face's states in the gap.", "The cut leaves half of one plane on each side, and a face that ends in a whole plane can have very different values.", "The cut breaks 9.0 Zr–Bi (3.17 to 3.23 Å), 9.0 Zr–Pd (2.64 to 2.83 Å), 6.7 Pd–Bi (2.79 Å), 4.5 Zr–Ga (3.17 Å) and 2.2 Pd–Ga (2.69 Å) bonds per nm², for the two new faces together.", "The slab is bare and stoichiometric. A learned potential (PET-OMat) chose its cut and starting positions, from which r²SCAN relaxed it, with its middle held. A reconstruction may have been missed.", "The remaining notes are on the crystal's structure and ground state.", "Without spin–orbit coupling, the gap in r²SCAN of a compound of Pb, Bi or Po can be far wider than the real one, as it is in PbTe and Bi₂Te₃."], "values": {"surface_energy_J_per_m2": 1.49, "ionisation_energy_eV": 4.16, "electron_affinity_eV": 3.6, "ionisation_energy_hse06_eV": 4.2, "electron_affinity_hse06_eV": 3.55, "gap_at_face_eV": 0.31, "filled_surface_states_above_valence_top_eV": 0.15, "empty_surface_states_below_conduction_bottom_eV": 0.11, "tensile_surface_stress_averaged_over_directions_N_per_m": 2.0, "outer_atoms_move_out_from_slab_middle_A": {"Pd": -0.25}}, "structure": {"cell": {"a": 6.333, "c": 12.608}, "sites": [["Zr", "8c", 0, 0, 0.2434], ["Pd", "8d", 0.2371, 0.25, 0.125], ["Ga", "4a", 0, 0, 0], ["Bi", "4b", 0, 0, 0.5]], "relaxed_in": "r²SCAN", "starting_structure": "a calculated one from the Open Quantum Materials Database", "slab": {"atoms": 72, "thickness_A": 17.0, "surface_cell": {"a": 6.33, "b": 14.11, "gamma": 90.0}}}, "ground_state": {"method": "r²SCAN", "program": "dft", "energy_above_hull_meV_per_atom": 0, "magnetic_order": "none"}, "notes_on_the_results": {"notes": ["The values leave out spin–orbit coupling, which takes the crystal's gap from 0.56 to 0.53 eV, and can move both band edges.", "Another cut of this face gives 1.48 J/m², as the mean of its two sides."]}, "run_times": {"this_property": ["The learned potential PET-OMat, first guess at the structure, which DFT may not use (12 atoms): 9 s on 4 vCPUs (AMD EPYC).", "The learned potential PET-OMat, screening and relaxations of candidate slabs, 4 runs (at most 128 atoms): from 34 s (1 face) to 5.3 min (13 faces) on 16 vCPUs, summing to 7.6 min.", "r²SCAN single point, 18 runs: from 13 s (24 atoms, 25 k-points, cell with vacuum) to 3.7 min (36 atoms, 81 k-points, cell with vacuum) on 16 vCPUs, summing to 20 min.", "r²SCAN single point, 7 runs: from 31 s (12 atoms, 128 k-points) to 2.7 min (24 atoms, 60 k-points) on 4 vCPUs (Intel Xeon), summing to 8.2 min.", "r²SCAN relaxation in a fixed cell, 11 runs (cell with vacuum): from 19 s (24 atoms, 16 k-points, 5 steps) to 4.5 min (36 atoms, 36 k-points, 5 steps) on 16 vCPUs, summing to 11 min.", "r²SCAN single point with band energies, 4 runs (cell with vacuum): from 50 s (36 atoms, 20 k-points, bands at 20 k-points) to 3.9 min (60 atoms, 16 k-points, bands at 20 k-points) on 16 vCPUs, summing to 9.1 min.", "r²SCAN single point with band energies (12 atoms, 75 k-points, bands at 1 k-point): 23 s on 4 vCPUs (Intel Xeon).", "HSE06 single point with band energies (12 atoms, 75 k-points, bands at 1 k-point): 33 s on 16 vCPUs (Intel Xeon).", "HSE06 single point, 5 runs (cell with vacuum): from 95 s to 5.2 min (both of those: 24 atoms, 9 k-points) on 16 vCPUs, summing to 16 min.", "Together these used 18 vCPU-hours.", "These runs were for 5 cuts of its faces together."]}}